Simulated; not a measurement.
{"formula": "ZnMnF6", "space_group": "R-3", "property": "electric field gradients and quadrupole couplings", "method": {"name": "r²SCAN+U (U = 1.7 eV on Mn)", "program": "dft", "known_error": "In our tests on 74 crystals, none a known magnet or with a U, 83 quadrupole couplings lay typically 10% from the measured ones, but small ones can be far off, and in four salts with nearly degenerate d orbitals Fe's Mössbauer splittings were mostly 1.6 to 3 times too large."}, "notes": ["The gradients are for atoms at rest. Vzz is the tensor's principal value of largest size. A coupling is the size of eQVzz/h, for the isotope's tabulated quadrupole moment Q (Stone, IAEA, INDC(NDS)-0833, 2021).", "The gradients are those of the magnetic state, whose order, uneven filling of the orbitals or slight distortion can give a site a gradient or an asymmetry that the structure's symmetry forbids. Where it makes a site's atoms differ, the largest is given. An NQR line leaves out the hyperfine field of that order, which would split it.", "The remaining notes are on the crystal's structure and ground state.", "In our tests on five chlorides and bromides, the gap in r²SCAN with a U was up to 1.5 eV too narrow. We have tested no fluoride, whose gap may be several eV too narrow.", "r²SCAN+U can choose the wrong magnetic order, or give one to a crystal that really has none."], "structure": {"cell": {"a": 4.939, "c": 13.283}, "sites": [["Zn", "3a", 0, 0, 0], ["Mn", "3b", 0, 0, 0.5], ["F", "18f", 0.0207, 0.3823, 0.2457]], "relaxed_in": "r²SCAN+U (U = 1.7 eV on Mn)", "starting_structure": "a calculated one from the Materials Project"}, "values": {"sites": {"Zn": {"Vzz_1e21_V_per_m2": -0.59, "asymmetry": 0.0, "isotope": "67Zn", "quadrupole_coupling_size_MHz": 1.74, "highest_NQR_line_MHz": 0.521}, "Mn": {"Vzz_1e21_V_per_m2": -0.196, "asymmetry": 0.0, "Vzz_axis": "along c", "isotope": "55Mn", "quadrupole_coupling_size_MHz": 1.56, "highest_NQR_line_MHz": 0.469}, "F": {"Vzz_1e21_V_per_m2": 16.1, "asymmetry": 0.21}}}, "ground_state": {"method": "r²SCAN+U", "program": "dft", "energy_above_hull_meV_per_atom": 0, "magnetic_order": "ferromagnetic"}, "notes_on_the_results": {"notes": ["By Löwdin's projections, Mn's d orbitals hold 4.73 electrons, and dxy + dx²−y² − (dxz + dyz)/2 − dz² is 0.00, with z along the axis of Vzz. These counts move charge from anions to cations, so they compare only between sites with like neighbours, and to about 0.03 electron. A positive imbalance makes Vzz more positive, but uneven p orbitals, which aren't counted, often outweigh it."]}, "run_times": {"this_property": ["r²SCAN+U single point with electric field gradients (8 atoms, 8×8×8 k-mesh, spin-polarised): 31 s on 4 vCPUs (AMD EPYC).", "r²SCAN+U single point (8 atoms, 8×8×8 k-mesh, spin-polarised): 43 s on 4 vCPUs (AMD EPYC).", "Together these used 4.9 vCPU-minutes."]}}